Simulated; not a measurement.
{"formula": "AgCu2PdCl8", "space_group": "P2/m", "property": "Bader charges", "method": {"name": "r²SCAN+U+rVV10 (U = 3 eV on Cu), with Bader's analysis of the density", "program": "our DFT code", "known_error": "In our tests on over 100 crystals, our DFT code's and VASP's mean charges of an element differed by 0.01 e in the median, and by about 0.3 e at most, in perchlorates, where our DFT code's match a calculation with all the electrons."}, "notes": ["Sites are numbered by element in the order of the structure's list, and are given only where an element's atoms differ by 0.05 e or more.", "A Bader charge is not an oxidation state: in a salt it's usually smaller, and in an alloy it also counts how the atoms share the space.", "Our own script averages the atoms' charges, and gives any maximum of the density on a bond between two like atoms of a non-metal or metalloid to those atoms.", "The remaining notes are on the crystal's structure and ground state.", "r²SCAN+U+rVV10 can choose the wrong magnetic order, or give one to a crystal that really has none.", "Where Cu is beyond divalent, the gap and the moments can be false: r²SCAN with a U gave both to LaCuO₃, whose films are paramagnetic metals (Wang et al., arXiv:2504.07369, 2025)."], "caution": "The crystal's structure or ground state is in some doubt; see the notes after the results.", "values": {"mean_charges_e": {"Ag": 0.84, "Cu": 0.99, "Pd": 0.75, "Cl": -0.45}, "charges_of_unlike_sites_e": {"Cl1": -0.52, "Cl2": -0.48, "Cl3": -0.39}, "mean_basin_volumes_Å3": {"Ag": 17.2, "Cu": 11.4, "Pd": 16.7, "Cl": 26.9}}, "structure": {"cell": {"a": 5.928, "b": 6.76, "c": 6.785, "beta": 88.96}, "sites": [["Ag", "1a", 0, 0, 0], ["Cu", "2l", 0.5, 0.2516, 0.5], ["Pd", "1b", 0, 0.5, 0], ["Cl", "2m", 0.2842, 0, 0.3746], ["Cl", "2n", 0.2828, 0.5, 0.3776], ["Cl", "4o", 0.2404, 0.2628, 0.8688]], "relaxed_in": "r²SCAN+U+rVV10 (U = 3 eV on Cu)", "starting_structure": "a calculated one from the Alexandria database"}, "ground_state": {"method": "r²SCAN+U+rVV10", "program": "our DFT code", "energy_above_hull_meV_per_atom": 48, "magnetic_order": "antiferromagnetic", "kind_of_order_is_decided_in_this_method": false}, "notes_on_the_results": {"notes": ["The remaining notes are on the crystal's structure and ground state.", "The crystal's relaxation moved far from the starting structure.", "The magnetic order is undecided, since the lowest states are too close to rank with confidence.", "The crystal has moments on Ag, which has no U, and in our tests on such compounds so narrow a gap in r²SCAN+U+rVV10 was typically a seventh of HSE06's."]}, "run_times": {"this_property": ["Our DFT code, r²SCAN+U+rVV10 single point with Bader charges (24 atoms, 168 k-points, spin-polarised): 4.5 min on 16 vCPUs (Intel Xeon)."]}}